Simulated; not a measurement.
{"formula": "SrCuScS3", "space_group": "Cmcm", "property": "point defect", "of": {"defect": "N on S's site", "site": ["S", "4c", 0, 0.9275, 0.25]}, "method": {"name": "r²SCAN supercell at one k-point, searched from several starting structures in PBEsol, corrected for its size, and set against HSE06's band edges", "program": "VASP 6.6.1, with our DFT code for the band edges and the permittivity, and pydefect 0.10.1 for the correction", "known_error": "Twenty-four acceptors' levels were 0.26 eV from measured ones on average, and mostly too deep; formation energies were 0.5 eV off for Schottky and Frenkel pairs, nearly all in halides, and a like calculation of neutral oxygen vacancies was 0.8 eV off."}, "notes": ["N₂ is taken as no richer than at 1000 K and 1 bar, and all else is at 0 K.", "Only the nearest neighbours are listed, so longer bonds may be left out.", "The remaining notes are on the crystal's structure and ground state.", "r²SCAN puts Cu's and Ag's filled d levels too high, so such a compound's gap is typically 0.6 to 1.1 eV too narrow, and can close."], "caution": "Some of these results are doubtful; see the notes after them.", "values": {"host_band_gap_eV": 1.89, "stable_charges": [0, -1], "transition_levels": [{"charges": "0/-1", "above_valence_band_eV": 0.03, "below_conduction_band_eV": 1.86, "kind": "shallow acceptor"}], "formation_energy_with_fermi_level_at_valence_band_top_eV": {"+1": 3.49, "0": 3.09, "-1": 3.12}, "formation_energy_with_fermi_level_in_mid_gap_eV": 2.18, "growth_for_these_energies": {"favours_the_defect": "most", "chemical_potentials_from_elements_at_0_K_eV": {"N": -1.03, "S": -1.24}, "in_equilibrium_with": ["elemental Cu", "N₂ gas at 1000 K and 1 bar", "solid SrS from the Materials Project", "solid SrSc₂S₄ from the Materials Project"]}}, "structure": {"cell": {"a": 3.827, "b": 12.906, "c": 9.744}, "sites": [["Sr", "4c", 0, 0.2522, 0.25], ["Cu", "4c", 0, 0.5292, 0.25], ["Sc", "4a", 0, 0, 0], ["S", "4c", 0, 0.9275, 0.25], ["S", "8f", 0, 0.3679, 0.5587]], "relaxed_in": "r²SCAN", "starting_structure": "a calculated one, made by putting other elements into a structure from the Materials Project or the Crystallography Open Database and relaxing it with the learned potential PET-OMat"}, "ground_state": {"method": "r²SCAN", "program": "our DFT code", "energy_above_hull_meV_per_atom": 0, "magnetic_order": "none"}, "notes_on_the_results": {"notes": ["Charges from +3 to −1 were calculated, in a supercell of 60 atoms whose images lie 9.7 Å apart. There, at one mean-value k-point, away from Γ, VASP relaxed 17 defect structures with PBEsol, and then, with r²SCAN, the best at each charge that the defect held. A relaxation stops, often at its first step in the second functional, once it is predicted to gain under 4 meV more in the first or 8 meV in the second, and that gain is counted. One that runs out of steps may have up to 50 meV left. The size correction (after Kumagai and Oba) uses a static permittivity of 13 to 21 by axis. Of two sites it is on the one that is lowest at a charge of −1, by 0.08 eV in PBEsol. Its other charges were started only there, and on another site its levels may differ.", "Aligned by the mean electrostatic potential, HSE06's valence-band top lies 0.56 eV below r²SCAN's, and its conduction-band bottom 0.16 eV above r²SCAN's, whose gap is 1.17 eV with the supercell's settings. Unless it is said below, a deep level stays put while those edges move, so its depth changes by that edge's shift.", "The level (0/−1) is shallow: no deeper state of its hole was found by a search that began in PBEsol, and a hydrogen-like model with a calculated band mass of 0.68 free-electron masses binds it by roughly 0.031 eV.", "At a charge of −1, it has 2 Cu at 2.10 Å, 2 Sc at 2.17 Å and 2 Sr at 2.86 Å, where S had 2 Cu at 2.32 Å, 2 Sc at 2.61 Å and 2 Sr at 2.96 Å.", "At a charge of +1 it or the atoms near it can rearrange, but the best such structure that was found misses being stable by 0.40 eV where it comes nearest: it has 1 S at 1.80 Å, 1 Cu at 2.01 Å, 1 Sc at 2.05 Å and 1 Sr at 2.59 Å, where S had 2 Cu at 2.32 Å, 2 Sc at 2.61 Å and 2 Sr at 2.96 Å (of which 1 Sr is now 3.21 Å away, 1 Cu is now 3.76 Å away and 1 Sc is now 4.11 Å away), and lies 1.5 Å off the site.", "With the Fermi level at the valence-band top, the formation energy is 4.43 eV at a charge of +3 and 3.24 eV at +2. By these runs those charges are never stable, and in a larger cell the defect may not keep them."]}, "run_times": {"this_property": ["Our DFT code, r²SCAN single point (12 atoms, 48 k-points): 9 s on 4 vCPUs (Intel Xeon).", "Our DFT code, HSE06 single point with band energies (12 atoms, 96 k-points, bands at 1 k-point): 73 s on 16 vCPUs (AMD EPYC).", "Our DFT code, r²SCAN single point with band energies (12 atoms, 96 k-points, bands at 4 k-points): 16 s on 4 vCPUs (Intel Xeon).", "Our DFT code, r²SCAN DFPT Γ-point phonons, permittivity and Born charges with their ground state (12 atoms, 96 k-points, further k-points of its own for the field's response): 53 s on 16 vCPUs (AMD EPYC).", "pydefect, finite-size charge corrections, 20 runs: 2 to 3 s each on 4 vCPUs, summing to 48 s.", "Its runs, timed or not, include those on the perfect crystal, and any on an element, but not those behind its hull of competing phases."]}}